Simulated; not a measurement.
{"formula": "ZnAs2O4", "space_group": "P2_1/c", "property": "point defect", "of": {"defect": "interstitial H"}, "method": {"name": "DD-RSH-CAM supercell at one k-point, with the atoms held where r²SCAN+rVV10 left them after a search in PBEsol, and corrected for its size", "program": "VASP 6.6.1, with our DFT code for the band gap and the permittivities, and pydefect 0.10.1 for the correction", "known_error": "Hydrogen's levels were 0.13 eV from measured ones on average in eight semiconductors, though in wide gaps it came out deep where a shallow state is also seen."}, "notes": ["Charges from +1 to −1 were calculated, in a supercell of 112 atoms whose images lie 10.0 Å apart. There, at one mean-value k-point, away from Γ, VASP relaxed eleven defect structures with PBEsol, and then, with r²SCAN+rVV10, the best at each charge that the defect held. A relaxation stops, often at its first step in the second functional, once it is predicted to gain under 4 meV more in the first or 8 meV in the second, and that gain is counted. One that runs out of steps may have up to 50 meV left. The size correction (after Kumagai and Oba) uses a static permittivity of 6.7 to 9.8 by axis.", "Only its likeliest places were calculated, so a lower one may have been missed. Only the nearest neighbours are listed, so longer bonds may be left out.", "The remaining notes are on the crystal's structure and ground state.", "The gap in r²SCAN+rVV10 is typically 20 to 30% too narrow, by our tests."], "caution": "Some of these results are doubtful; see the notes after them.", "values": {"host_band_gap_eV": 6.01, "stable_charges": [1, 0, -1], "transition_levels": [{"charges": "+1/0", "above_valence_band_eV": 4.25, "below_conduction_band_eV": 1.76}, {"charges": "0/-1", "above_valence_band_eV": 4.47, "below_conduction_band_eV": 1.55}]}, "structure": {"cell": {"a": 4.531, "b": 4.989, "c": 17.469, "beta": 91.07}, "sites": [["Zn", "4e", 0.2452, 0.0122, 0.2487], ["As", "4e", 0.0094, 0.7267, 0.0906], ["As", "4e", 0.4926, 0.7175, 0.9068], ["O", "4e", 0.0093, 0.2346, 0.8091], ["O", "4e", 0.1097, 0.6204, 0.9117], ["O", "4e", 0.3915, 0.6295, 0.0836], ["O", "4e", 0.496, 0.2372, 0.6936]], "relaxed_in": "r²SCAN+rVV10", "starting_structure": "a measured one from the Crystallography Open Database"}, "ground_state": {"method": "r²SCAN+rVV10", "program": "our DFT code", "energy_above_hull_meV_per_atom": 0, "magnetic_order": "none"}, "notes_on_the_results": {"notes": ["VASP then ran DD-RSH-CAM on three of the defect's structures and on the perfect cell, with the atoms held. Those are the states that were stable in r²SCAN or might become so, and the hybrid hasn't tested any other charge. The valence-band top is the perfect cell's highest level, moved by r²SCAN's step from its k-point to the true top, and the gap of 6.0 eV is DD-RSH-CAM's by our DFT code. DD-RSH-CAM's share of exact exchange falls from 100% at short range to 26% at long range, which is the inverse of the crystal's electronic permittivity, and is half way between at 0.4 Å.", "As the Fermi level rises through the gap, the defect's charge goes from +1 to 0, then −1. (+1/0) lies 4.25 eV above the valence-band top and 1.76 eV below the conduction-band bottom. (0/−1) lies 4.47 eV above the valence-band top and 1.55 eV below the conduction-band bottom.", "Counting from the valence-band top, the study from r²SCAN+rVV10's energies, in HSE06's gap of 4.8 eV, has (+1/−1) at 3.33 eV. That puts (+1/−1) 1.51 eV below HSE06's conduction-band bottom.", "At a charge of +1, it has 1 O at 1.03 Å. At a charge of 0, with one unpaired electron and 66% of the atoms' spin on one As, it has 1 O at 0.99 Å. At a charge of −1, it has 1 As at 1.59 Å.", "At a charge of 0, DD-RSH-CAM leaves a force of 1.3 eV/Å, net of any in the perfect cell, on an atom, so that state might gain up to some tenths of an eV by relaxing.", "The charge 0 is stable by only 0.11 eV, which is within this method's error, so it may not be stable at all. In our tests on nine oxides of Zn, Cd or main-group metals, DD-RSH-CAM's gap was always wider than the measured one, by 0.7 eV on average. So this gap may be too wide, and levels may lie nearer one edge or both than is given.", "The remaining notes are on the crystal's structure and ground state.", "An estimate puts this formula's other structure higher. It rests on a stored DFT result in our DFT code's r²SCAN+D4, shifted by a fit to the scale of our DFT code's r²SCAN+rVV10. Only the shift depends on a structure that a learned potential relaxed."]}, "run_times": {"this_property": ["Our DFT code, r²SCAN DFPT permittivity and Born charges with their ground state (28 atoms, 24 k-points, further k-points of its own for the field's response): 60 s on 4 vCPUs (AMD EPYC).", "Our DFT code, RPA@r²SCAN dielectric matrix at one q-point with its ground state (28 atoms, 4 k-points, 1,647 empty bands, 150 eV screening cutoff): 3.3 min on 16 vCPUs (AMD EPYC).", "Our DFT code, DD-RSH-CAM single point (28 atoms, 18 k-points): 81 s on 16 vCPUs (AMD EPYC).", "Our DFT code, DD-RSH-CAM's screened stand-in single point with band energies (28 atoms, 18 k-points, bands at 2 k-points): 2.5 min on 16 vCPUs (Intel Xeon Platinum 8488C).", "Our DFT code, r²SCAN single point, 2 runs (28 atoms): 12 s (24 k-points) and 58 s (96 k-points) on 4 vCPUs (Intel Xeon).", "Our DFT code, r²SCAN single point with band energies, 4 runs (28 atoms): from 17 s (50 k-points, bands at 4 k-points) to 98 s (24 k-points, bands at 32 k-points) on 4 vCPUs, summing to 4.3 min.", "Our DFT code, HSE06 single point with band energies (28 atoms, 18 k-points, bands at 2 k-points): 3.2 min on 16 vCPUs (Intel Xeon Platinum 8124M).", "Our DFT code, r²SCAN DFPT Γ-point phonons, permittivity and Born charges with their ground state (28 atoms, 24 k-points, further k-points of its own for the field's response): 3.6 min on 4 vCPUs (AMD EPYC).", "pydefect, finite-size charge corrections, 13 runs: 2 to 5 s each on 4 vCPUs (Intel Xeon), summing to 39 s.", "Its runs, timed or not, include those on the perfect crystal, and the semilocal search for the defect's structures."]}}